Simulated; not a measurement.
{"formula": "Ni3In2Se2", "space_group": "R-3m", "property": "electron–phonon coupling and superconductivity", "method": {"name": "Harmonic phonons and their coupling to the electrons by linear response in r²SCAN, without spin–orbit coupling, and then the isotropic Eliashberg equations, with an assumed μ* of 0.13, the conventional value (arXiv:cond-mat/9604124), which we take at the phonons' root mean square energy", "program": "dft", "known_error": "In our tests on 39 superconductors it gave 0.3 to 5.5 times the measured transition temperature, and typically 1.3 times, on 20 its λ was typically 1.5 times the value inferred from experiment, and a few metals that hardly superconduct, or don't, got transitions of up to 12 K."}, "notes": ["The mesh of phonons stands for a supercell 13 Å wide. The electrons' smearing of 0.4 eV, with which the phonons were calculated, can hide a weak charge-density wave. For the sums over the Fermi surface, the phonons and their coupling were interpolated onto a much denser mesh.", "A transition temperature of zero means that none was found down to 0.1 K."], "values": {"electron_phonon_coupling_lambda": 0.32, "lambda_by_the_element_that_moves": {"Ni": 0.13, "In": 0.11, "Se": 0.08}, "three_lowest_branches_share_of_lambda_percent": 24, "most_strongly_coupled_share_of_the_zone_that_gives_half_of_lambda_percent": 44, "superconducting_temperature_K": 0.0, "superconducting_temperature_at_other_mu_star_K": {"0.10": 0.1, "0.16": 0}, "superconducting_temperature_anisotropic_K": 0.0, "sommerfeld_coefficient_with_phonon_enhancement_mJ_per_K2_per_mol_of_formula_units": 12, "states_of_both_spins_at_fermi_level_per_eV_per_atom": 0.54, "plasma_energy_eV": 3.2, "root_mean_square_fermi_speed_1e6_m_per_s": 0.35, "coupling_weighted_logarithmic_mean_phonon_energy_meV": 13, "coupling_weighted_root_mean_square_phonon_energy_meV": 17, "lambda_times_mean_square_phonon_energy_meV2": 94, "phonon_energy_below_which_half_of_lambda_lies_meV": 11, "highest_phonon_energy_meV": 42}, "structure": {"cell": {"a": 5.421, "c": 14.148}, "sites": [["Ni", "9d", 0.5, 0, 0.5], ["In", "3a", 0, 0, 0], ["In", "3b", 0, 0, 0.5], ["Se", "6c", 0, 0, 0.2825]], "relaxed_in": "r²SCAN", "starting_structure": "a calculated one from the Materials Project"}, "ground_state": {"method": "r²SCAN", "program": "dft", "energy_above_hull_meV_per_atom": 27, "magnetic_order": "none"}, "notes_on_the_results": {"notes": ["With an eighth of the points on the mesh for the Fermi surface, λ comes out 4% higher. The full mesh's density of states is within 3% of the converged one. The phonons' own mesh wasn't refined. At q = (0, 0, 1.5) and q = (0.5, 0, 0.5) in the reciprocal axes of the cell that is given, where a distortion would double the primitive cell, the phonons are merely interpolated, so an instability there could be missed."]}, "run_times": {"this_property": ["r²SCAN single point, 2 runs (7 atoms): 7 s (108 k-points) and 15 s (9×9×9 k-mesh) on 4 vCPUs (AMD EPYC).", "r²SCAN relaxation (7 atoms, 7×7×7 k-mesh, 2 steps): 13 s on 4 vCPUs (AMD EPYC).", "r²SCAN DFPT electron–phonon coupling with its ground state, Boltzmann resistivity and Eliashberg equations (7 atoms, 128 k-points, 16-point q-mesh, 3,456-point fine k- and q-mesh): 33 min on 60 vCPUs (Intel Xeon).", "Together these used 33 vCPU-hours."]}}